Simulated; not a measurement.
{"formula": "Cu2CdGeS4", "space_group": "Pmn2_1", "property": "a calculation that gave no result", "of": "the paramagnet's gap, local moments and mass enhancement, from its d electrons' repulsion", "method": {"name": "DFT+DMFT, starting from the crystal as relaxed in r²SCAN", "program": "Quantum ESPRESSO 7.5", "settings": {"double_counting": "fixed", "bands": "pbesol", "kelvin": 600, "anion_u": true}, "in_general": "Dynamical mean-field theory solves open d shells' density–density repulsion by quantum Monte Carlo, without magnetic order, spin–orbit coupling or correlations between atoms. It starts from DFT, with a fixed U lowering anions' p levels. U is from linear response (±0.5 eV), and J 70% of the atom's. Gaps are mostly within 1 eV of measurement (Fe₂O₃'s is nearly doubled), γ within about threefold. Some Mott insulators stay metallic. This calculation starts from PBEsol's bands. In our tests its gaps on r²SCAN's and PBEsol's bands differed by up to about 0.8 eV, either way. On r²SCAN's its γ was lower in 9 of 10 metals, typically by 15%, and so further below measurement in 8. On r²SCAN's bands over a third of the high-spin oxides of Mn, Fe and Co didn't settle, and so got no values. On PBEsol's, the fluoride MnF₂'s gap is 2 to 4 eV too narrow. Quantum ESPRESSO gives the bands and U. TRIQS gives the orbitals and lattice sums, and w2dynamics the Monte Carlo, which TRIQS repeats. Our own scripts run the loop, fit the self-energy, and derive gaps, masses and γ."}, "notes": ["Its times may leave out other runs that it had begun."], "structure": {"cell": {"a": 7.698, "b": 6.536, "c": 6.293}, "sites": [["Cu", "4b", 0.2494, 0.172, 0], ["Cd", "2a", 0, 0.3423, 0.498], ["Ge", "2a", 0, 0.6776, 0.9958], ["S", "2a", 0, 0.3451, 0.9027], ["S", "2a", 0, 0.7047, 0.3523], ["S", "4b", 0.2304, 0.8449, 0.863]], "relaxed_in": "r²SCAN", "starting_structure": "a measured one from the Crystallography Open Database"}, "notes_on_the_results": {"notes": ["In PBEsol without spin, the d shell of Cu has under 0.25 states in the nearest 1.5 eV of the filled bands or of the empty ones. That is this method's cut-off, so it finds no open shell to correlate."]}, "run_times": {"this_calculation": ["Quantum ESPRESSO, PBEsol ground state with its orbital projections (16 atoms): 33 s on 16 vCPUs (Intel Xeon)."]}}